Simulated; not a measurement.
{"formula": "LaPS4", "space_group": "I4_1/acd", "property": "point defect", "of": {"defect": "interstitial H"}, "method": {"name": "HSE06 supercell at one k-point, with the atoms held where r²SCAN+rVV10 left them after a search in PBEsol, and corrected for its size", "program": "VASP 6.6.1, with our DFT code for the band gap and the permittivities, and pydefect 0.10.1 for the correction", "known_error": "This sort of defect wasn't checked systematically, but donors' levels deeper than 0.1 eV were 0.3 eV from measured ones on average, and anion vacancies' 0.5 eV."}, "notes": ["Charges from +1 to −3 were calculated, in a supercell of 48 atoms whose images lie 11.0 Å apart. There, at one mean-value k-point, away from Γ, VASP relaxed 18 defect structures with PBEsol, and then, with r²SCAN+rVV10, the best at each charge that the defect held. A relaxation stops, often at its first step in the second functional, once it is predicted to gain under 4 meV more in the first or 8 meV in the second, and that gain is counted. One that runs out of steps may have up to 50 meV left. The size correction (after Kumagai and Oba) uses a static permittivity of 9.0 to 10.7 by axis.", "VASP then ran HSE06 on six of the defect's structures and on the perfect cell, with the atoms held. Those are the states that were stable in r²SCAN or might become so, and the hybrid hasn't tested any other charge. The valence-band top is the perfect cell's highest level, moved by r²SCAN's step from its k-point to the true top, and the gap of 3.5 eV is HSE06's by our DFT code.", "Only its likeliest places were calculated, so a lower one may have been missed. Only the nearest neighbours are listed, so longer bonds may be left out.", "The remaining notes are on the crystal's structure and ground state.", "The gap in r²SCAN+rVV10 is typically 20 to 30% too narrow, by our tests."], "caution": "Some of these results are doubtful; see the notes after them.", "structure": {"origin_choice": 2, "cell": {"a": 11.003, "c": 19.516}, "sites": [["La", "8a", 0, 0.25, 0.375], ["La", "8b", 0, 0.25, 0.125], ["P", "16e", 0.0363, 0, 0.25], ["S", "32g", 0.0703, 0.0017, 0.8356], ["S", "32g", 0.095, 0.112, 0.0018]], "relaxed_in": "r²SCAN+rVV10", "starting_structure": "a calculated one from the Materials Project"}, "values": {"host_band_gap_eV": 3.54, "stable_charges": [1, -1], "further_charges_may_be_stable": true, "transition_levels": [{"charges": "+1/-1", "above_valence_band_eV": 2.43, "below_conduction_band_eV": 1.11}]}, "ground_state": {"method": "r²SCAN+rVV10", "program": "our DFT code", "energy_above_hull_meV_per_atom": 0, "magnetic_order": "none"}, "notes_on_the_results": {"notes": ["The study in r²SCAN has these doubts. A charge more negative than −1 would be unusual for this defect, and isn't counted. Its last electrons may be trapped on the host's atoms beside it. H is bonded at −1 as it is at +1, so it isn't a hydride there, and the two electrons are on the host. Whether a charge more negative than −1 is stable isn't known, since that turns on an energy that this method can't give. The hybrid ran only on its structures, so a level beside a charge of −3 isn't settled here either.", "As the Fermi level rises through the gap, the defect's charge seems to go from +1 to −1, then −3. (+1/−1) lies 2.43 eV above the valence-band top and 1.11 eV below the conduction-band bottom. It takes more than one electron at once (negative U), and there the charge 0 lies 0.20 eV higher. (−1/−3) isn't settled, and came out 3.40 eV above the valence-band top and 0.13 eV below the conduction-band bottom. It takes more than one electron at once (negative U), and there the charge −2 lies 0.34 eV higher.", "Counting from the valence-band top, the study from r²SCAN+rVV10's energies, in the same gap, has (+1/−1) at 2.40 eV; (−1/−3) at 3.30 eV. Not all of that study's levels are settled.", "At a charge of +1, it has 1 S at 1.40 Å. At a charge of −1, it has 1 S at 1.34 Å, and 2 S atoms have moved 0.7 to 0.8 Å off their sites. At a charge of −3, it has 2 La at 2.26 to 2.35 Å, 4 S at 2.39 to 2.69 Å and 1 P at 2.42 Å.", "Much of the conduction-band bottom lies on La, whose 4f levels r²SCAN+rVV10 misplaces, so the defect's levels are less sure than usual. That near the conduction-band bottom, and at so high a charge, (−1/−3) may not lie in the gap at all, given the error of the correction for the cell's size. In r²SCAN+rVV10 the lowest state at a charge of −1 came from the proton's own structure, and lies 0.07 eV below the best from the other starting structures. From +1 to that state the H stays bonded to S, and one P–S bond lengthens from 2.13 to 2.85 Å.", "HSE06 often makes so wide a gap too narrow, by a few tenths of an eV or, in the widest, by over 2 eV, so levels may lie further from one edge or both than is given, and one just inside the true gap may be missed.", "The remaining notes are on the crystal's structure and ground state.", "Learned potentials relaxed some other structures of this formula and put them higher, and DFT didn't calculate them, so one may still be lower."]}, "run_times": {"this_property": ["Our DFT code, r²SCAN single point (48 atoms, 2×2×2 k-mesh): 24 s on 4 vCPUs (AMD EPYC).", "Our DFT code, r²SCAN single point (48 atoms, 32 k-points): 17 s on 16 vCPUs (AMD EPYC).", "Our DFT code, r²SCAN single point with band energies, 4 runs (48 atoms): from 15 s (2×2×2 k-mesh, bands at 11 k-points) to 32 s (2×2×2 k-mesh, bands at 32 k-points) on 16 vCPUs (AMD EPYC), summing to 81 s.", "Our DFT code, HSE06 single point with band energies (48 atoms, 9 k-points, bands at 2 k-points): 6.1 min on 32 vCPUs (AMD EPYC).", "Our DFT code, r²SCAN DFPT Γ-point phonons, permittivity and Born charges with their ground state (48 atoms, 16 k-points, further k-points of its own for the field's response): 2.8 min on 16 vCPUs (AMD EPYC).", "pydefect, finite-size charge corrections, 26 runs: 2 s each on 4 vCPUs (AMD EPYC), summing to 52 s.", "Its runs, timed or not, include those on the perfect crystal, and the semilocal search for the defect's structures."]}}